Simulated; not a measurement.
{"formula": "Sm3Os", "space_group": "Pnma", "property": "surface energy and work function", "of": {"face": "(0 0 1)", "termination": "Os, with Sm at 0.62 Å beneath it as cut"}, "method": {"name": "r²SCAN on a slab", "program": "our DFT code", "known_error": "In our r²SCAN tests, work functions were 0.2 eV too low on average and up to 0.7 (37 faces of 16 crystals), and five elements' mean surface energies within 21% of measurement; compounds' are untested."}, "notes": ["The surface stress is rough: in our test on one face of a metal, it went from 0.8 to 1.9 N/m with the mesh and the thickness.", "The cut breaks 20.1 Sm–Sm (3.60 to 3.82 Å) and 11.5 Sm–Os (2.78 to 3.29 Å) bonds per nm², for the two new faces together.", "The slab is bare and stoichiometric. A learned potential (PET-OMat) chose its cut and starting positions, from which r²SCAN relaxed it. A reconstruction may have been missed, and no other thickness was tried.", "The values leave out spin–orbit coupling.", "The remaining notes are on the crystal's structure and ground state.", "Sm is calculated as trivalent, with its 4f electrons held in the core, so their moment and levels are left out. Its PAW file is pslibrary's, regenerated with an added f projector that was set by agreement with VASP.", "The ground state's values with spin–orbit coupling are our DFT code's without it, plus the changes that VASP finds in r²SCAN, since our DFT code can't add it with our PAW files that hold 4f electrons in the core."], "structure": {"cell": {"a": 7.435, "b": 9.354, "c": 6.502}, "sites": [["Sm", "4c", 0.0456, 0.25, 0.1345], ["Sm", "8d", 0.1735, 0.0657, 0.6718], ["Os", "4c", 0.3875, 0.25, 0.9611]], "relaxed_in": "r²SCAN", "starting_structure": "a calculated one from the Materials Project", "slab": {"atoms": 32, "thickness_A": 13.0, "surface_cell": {"a": 7.43, "b": 9.35, "gamma": 90.0}}}, "values": {"surface_energy_J_per_m2": 1.2, "work_function_eV": 3.1, "tensile_surface_stress_averaged_over_directions_N_per_m": -0.4, "outer_atoms_move_out_from_slab_middle_A": {"Os": -0.65}}, "ground_state": {"method": "r²SCAN", "program": "our DFT code", "energy_above_hull_meV_per_atom": 0, "magnetic_order_without_4f_moments": "none"}, "notes_on_the_results": {"notes": ["Another cut of this face gives 1.19 J/m²."]}, "run_times": {"this_property": ["The learned potential PET-OMat, first guess at the structure, which DFT may not use (16 atoms): 8 s on 4 vCPUs (AMD EPYC).", "The learned potential PET-OMat, screening and relaxations of candidate slabs, 3 runs (at most 112 atoms): from 44 s (1 face) to 2.8 min (14 faces) on 16 vCPUs, summing to 4.8 min.", "Our DFT code, r²SCAN relaxation in a fixed cell, 4 runs (32 atoms, cell with vacuum): from 59 s (30 k-points, 5 steps) to 84 s (20 k-points, 6 steps) on 16 vCPUs, summing to 4.8 min.", "Our DFT code, r²SCAN single point, 7 runs: from 24 s (16 atoms, 480 k-points) to 2.9 min (32 atoms, 72 k-points, cell with vacuum) on 16 vCPUs, summing to 8.9 min.", "Together these used 4.9 vCPU-hours.", "These runs were for 4 cuts of its faces together."]}}